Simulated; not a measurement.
{"formula": "ScMgAu2", "space_group": "Fm-3m", "property": "relaxed structure and formation energy", "method": {"name": "r²SCAN", "program": "our DFT code", "known_error": "On alloys and other crystals with few anions or none in our tests, it missed measured formation enthalpies by 0.05 eV per atom and volumes by 1.5% on average. Its competing phases and elements may have used one too. Put on one zero, their energies agreed within 0.13 meV per atom in nine of ten, but about one magnetic run in fifty ended in another state."}, "notes": ["A learned potential took the relaxation's first steps, and DFT finished it. No distortion of lower symmetry was looked for, except any that an order of spins or orbitals brings, so the crystal may be unstable against one.", "The values with spin–orbit coupling rest on a further run, with no atom moved. All the others leave it out. In our tests on six compounds, our DFT code and VASP differed by 0.01 eV per atom on average in the coupling's effect on the formation energy.", "The hull is built from a list of measured and predicted phases of these elements, in the same method. Most of those were relaxed by a learned potential and then loosely by DFT, which in a few left the potential's cell as it was.", "In our tests the cohesive energies of 22 transition metals missed by 0.4 eV per atom on average, and a compound carries its elements' errors in proportion.", "The states at the Fermi level are averaged over about 0.1 eV.", "The formation energy is relative to hcp Sc (ferromagnetic in r²SCAN, unlike the real metal; the moments lower it by about 40 meV per atom), hcp Mg and fcc Au.", "Our list of phases has no other structure of this formula, so none was compared.", "The relaxed crystal is itself among the listed phases, one from the Materials Project."], "structure": {"cell": {"a": 6.649}, "sites": [["Sc", "4a", 0, 0, 0], ["Mg", "4b", 0.5, 0.5, 0.5], ["Au", "8c", 0.25, 0.25, 0.25]], "relaxed_in": "r²SCAN", "before_relaxation": {"source": "a calculated one from the Materials Project", "space_group": "Fm-3m", "cell": {"a": 6.651}, "sites": [["Sc", "4a", 0, 0, 0], ["Mg", "4b", 0.5, 0.5, 0.5], ["Au", "8c", 0.25, 0.25, 0.25]]}}, "values": {"formation_energy_eV_per_atom": -0.781, "energy_above_hull_meV_per_atom": 0, "cohesive_energy_eV_per_atom": 3.93, "band_gap_eV": 0.0, "states_at_fermi_level_per_eV_per_atom": 0.47, "unenhanced_sommerfeld_coefficient_mJ_per_K2_per_mol_of_atoms": 1.1, "density_g_per_cm3": 10.47, "volume_Å3_per_atom": 18.37, "magnetic_order": "none", "formation_energy_with_spin_orbit_eV_per_atom": -0.804, "band_gap_with_spin_orbit_eV": 0.0, "states_at_fermi_level_with_spin_orbit_per_eV_per_atom": 0.47, "dimensions_of_bonding": 3, "is_polar": false, "nearest_neighbours_Å": {"Mg–Au": 2.88, "Sc–Au": 2.88}, "neighbours": {"Sc": "8 Au at 2.88 Å and 6 Mg at 3.32 Å", "Mg": "8 Au at 2.88 Å and 6 Sc at 3.32 Å", "Au": "4 Mg at 2.88 Å, 4 Sc at 2.88 Å and 6 Au at 3.32 Å"}, "lowest_mixture_of_other_formulas": [{"formula": "ScMg2Au3", "space_group": "P-3m1", "share_of_atoms": 0.5, "formation_energy_eV_per_atom": -0.716, "structure_is_from": "Alexandria"}, {"formula": "Sc2MgAu3", "space_group": "P-3m1", "share_of_atoms": 0.5, "formation_energy_eV_per_atom": -0.807, "structure_is_from": "Alexandria"}], "energy_above_that_mixture_meV_per_atom": -19}, "notes_on_the_results": {"notes": ["No lower state came from starting with parallel or opposed spins."]}, "run_times": {"relaxation_and_ground_state": ["The learned potential PET-MAD, first guess at the structure, which DFT may not use (4 atoms): 16 s on 4 vCPUs (Intel Xeon).", "Our DFT code, r²SCAN single point, 8 runs: from 5 s (4 atoms, 8×8×8 k-mesh, light settings) to 14 s (8 atoms, 256 k-points, spin-polarised, light settings) on 4 vCPUs (AMD EPYC), summing to 73 s.", "Our DFT code, r²SCAN relaxation, 2 runs (4 atoms, 4 steps): 9 s (8×8×8 k-mesh) and 13 s (14×14×14 k-mesh) on 4 vCPUs (AMD EPYC).", "Our DFT code, r²SCAN single point with band energies (4 atoms, 9×9×9 k-mesh, bands at 108 k-points): 9 s on 4 vCPUs (AMD EPYC).", "Our DFT code, r²SCAN single point with density of states (4 atoms, 12×12×12 k-mesh): 9 s on 4 vCPUs (AMD EPYC).", "Our DFT code, r²SCAN+SOC single point with density of states (4 atoms, 12×12×12 k-mesh): 9 s on 16 vCPUs (AMD EPYC).", "Together these used 11 vCPU-minutes."]}}